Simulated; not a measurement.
{"property": "capture of carriers at a defect's level", "host": "wurtzite ZnO", "formula": "ZnO", "space_group": "P6_3mc", "defect": "Li on a site of Zn next to Li on a site of Zn", "symbol": "Li_Zn–Li_Zn", "level": "(0/-1)", "method": "Every value is calculated by DFT, and not measured, in a plane-wave PAW program. The cell has 140 sites, on r²SCAN's lattice. Each charge's start came from a search of many sites, shapes and spins in r²SCAN and HSE06, on an earlier build, or from further HSE06 relaxations that bettered it. HSE06 relaxed those starts. To find two states that a downhill path joins, one charge's structure is then given the other charge and relaxed. There is no spin–orbit coupling, dispersion term, vibrational entropy or narrowing of the gap by vibrations.", "no_result_in_HSE06": "When the lowest Li_Zn–Li_Zn(0) was given an electron, a carrier stayed spread over the cell as it relaxed. When the lowest Li_Zn–Li_Zn(-1) was given a hole, it relaxed to a state 0.93 eV above the lowest Li_Zn–Li_Zn(0). No two localised states with their level in the gap were obtained. So it has no curves, which doesn't show that the real defect lacks this level.", "run_times": ["HSE06 relaxation and search for lower electronic states in the DFT code, 4 runs (140 atoms): 18 to 176 s each on one H100."]}